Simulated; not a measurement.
{"formula": "C12H10BiI3N2", "space_group": "P-1", "property": "refractive index and optical absorption", "method": {"name": "r²SCAN+rVV10 by independent particles, moved to HSE06's gap, without excitons, local fields, phonons or spin–orbit coupling", "program": "dft", "known_error": "In our tests on 54 crystals with direct gaps over 1.2 eV, it missed the refractive index measured below the gap by 3% on average, while Abbe numbers were about a quarter too high, and absorption near the edge was often only half the measured."}, "notes": ["Local fields would lower the index and the absorption most for light polarised perpendicular to its chains. If p, d or f levels of Bi and I form a band edge, spin–orbit coupling mixes them, which can brighten a weak or forbidden transition, though not one that parity forbids, and can shrink the spread between polarisations.", "The onsets share the error of HSE06's gap. In our tests on 56 compounds of Tl, Pb or Bi, HSE06 without spin–orbit coupling missed the measured gap by 0.5 eV on average, and was usually too wide.", "Coordinates of k are in the reciprocal axes of the conventional cell.", "The remaining notes are on the crystal's structure and ground state.", "Without spin–orbit coupling, the gap in r²SCAN+rVV10 of a compound of Pb, Bi or Po can be far wider than the real one, as it is in PbTe and Bi₂Te₃.", "With spin–orbit coupling a gap in r²SCAN+rVV10 is usually too narrow, so it needn't be nearer the real one than the gap without."], "caution": "Some of these results are doubtful; see the notes after them.", "values": {"refractive_index_at_long_wavelengths": 2.1, "electronic_permittivity": 4.4, "refractive_index_at_589_nm": 2.26, "refractive_index_at_589_nm_by_polarisation": {"at 39° from c": 2.1, "at 23° from b": 2.23, "at 15° from a": 2.44}, "birefringence_at_long_wavelengths": 0.252, "birefringence_at_589_nm": 0.335, "abbe_number": null, "onset_of_direct_absorption_at_1_per_μm_eV": 2.75, "onset_above_band_gap_eV": 0.03, "onset_of_direct_absorption_at_10_per_μm_eV": 3.09, "direct_absorption_at_589_nm_per_μm": 0, "efficiency_of_an_ideal_solar_cell_0.5_μm_thick_by_direct_absorption_percent": 7.7}, "structure": {"cell": {"a": 8.984, "b": 9.62, "c": 10.696, "alpha": 66.94, "beta": 85.01, "gamma": 78.1}, "sites": [["N", "2i", 0.1226, 0.0969, 0.2276], ["N", "2i", 0.2093, 0.2665, 0.79], ["H", "2i", 0.0597, 0.7667, 0.7188], ["H", "2i", 0.0507, 0.343, 0.9118], ["H", "2i", 0.0909, 0.4197, 0.2854], ["H", "2i", 0.1983, 0.5252, 0.9308], ["H", "2i", 0.3188, 0.972, 0.1791], ["H", "2i", 0.3269, 0.4925, 0.2763], ["H", "2i", 0.3813, 0.2045, 0.6698], ["H", "2i", 0.4111, 0.6521, 0.8653], ["H", "2i", 0.4838, 0.1496, 0.1733], ["H", "2i", 0.4566, 0.624, 0.3198], ["C", "2i", 0.0604, 0.2206, 0.2554], ["C", "2i", 0.1449, 0.3249, 0.2565], ["C", "2i", 0.1604, 0.3546, 0.8616], ["C", "2i", 0.2433, 0.4557, 0.8722], ["C", "2i", 0.2722, 0.0745, 0.1993], ["C", "2i", 0.3005, 0.3044, 0.2256], ["C", "2i", 0.3455, 0.2764, 0.7279], ["C", "2i", 0.3637, 0.175, 0.1956], ["C", "2i", 0.385, 0.4679, 0.8072], ["C", "2i", 0.3871, 0.4134, 0.231], ["C", "2i", 0.4357, 0.3733, 0.7344], ["C", "2i", 0.47, 0.5768, 0.8158], ["Bi", "2i", 0.0363, 0.0948, 0.7638], ["I", "2i", 0.1534, 0.6573, 0.4554], ["I", "2i", 0.2083, 0.8196, 0.0196], ["I", "2i", 0.263, 0.9922, 0.5897]], "relaxed_in": "r²SCAN+rVV10", "starting_structure": "a measured one from the Crystallography Open Database"}, "ground_state": {"method": "r²SCAN+rVV10", "program": "dft", "energy_above_hull_meV_per_atom": 204, "magnetic_order": "none"}, "notes_on_the_results": {"notes": ["Every transition is moved up by 0.58 eV, which makes the least direct gap 2.74 eV, as in HSE06. That is also its band gap, to within 0.02 eV.", "The transition across r²SCAN+rVV10's least direct gap, at the zone-boundary point k = (0, 0.5, 0.5), is weak: its Kane energy 2|p|²/m is 0.24 eV, as a mean over polarisations. The first transition at that point whose mean Kane energy is 1 eV or more lies 0.68 eV higher.", "Some polarisation reaches 1 per μm at 2.74 eV, and at 3.00 eV all of them do, a spread of 0.26 eV. The first polarisation lies at 41° from c and the last at 36° from c, 68° apart.", "Up to 10 eV, the mean ε₂, smoothed by 0.1 eV, has peaks of 3.8 at 3.5 eV, 6.5 at 4.9 eV, 4.2 at 6.4 eV and 2.9 at 8.5 eV.", "The mean index rises by 0.1783 from 656 to 486 nm, for an Abbe number of 7.1, which doesn't count, since the crystal absorbs at or near those wavelengths.", "Sunlight (AM1.5G) offers 3.8 mA/cm² above the band gap of 2.72 eV, of which a film 500 nm thick on a mirror, with no reflection at its front, absorbs 3.4. With only the radiative loss of a perfect absorber with that gap, a film's efficiency would be 7.7%.", "Spin–orbit coupling, which is left out, narrows the least direct gap by 0.26 eV, and may move the onsets by as much.", "The remaining notes are on the crystal's structure and ground state.", "The ground state's band edges weren't searched for again with spin–orbit coupling, so its gap with that may be too wide."]}, "run_times": {"this_property": ["HSE06 single point with band energies (56 atoms, 12 k-points, bands at 9 k-points): 57 s on 32 vCPUs (AMD EPYC).", "r²SCAN+rVV10 single point with independent-particle optics (56 atoms, 24 k-points, 308 bands, k·p interpolation between the k-points): 70 s on 16 vCPUs (AMD EPYC).", "r²SCAN+rVV10 single point with independent-particle optics (56 atoms, 24 k-points, 1 k-point for the optics, 80 empty bands): 50 s on 16 vCPUs (AMD EPYC).", "Together these used 62 vCPU-minutes."]}}